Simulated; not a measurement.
{"formula": "Yb2Mn12P7", "space_group": "P-6", "property": "altermagnetism and spin splitting", "method": {"name": "r²SCAN", "program": "dft", "known_error": "Its classing of a given order agreed with a second analysis for all 137 antiferromagnets in our tests, so it is as sure as the calculated order and structure."}, "notes": ["The values leave out spin–orbit coupling.", "The remaining notes are on the crystal's structure and ground state.", "r²SCAN binds trivalent Yb too weakly, by about 0.6 eV for each Yb atom beyond its usual error, and divalent YbCl₂ by 0.4, in our tests against measurement. It also puts Yb's filled 4f levels too high, which narrows the gap of a compound of divalent Yb or closes it.", "r²SCAN can give a metal moments that are too large, or that the real one lacks, and can choose the wrong order.", "r²SCAN's large moments on Mn made several metals' volumes over 5% too large in our tests."], "caution": "The crystal's structure or ground state is in some doubt; see the notes after the results.", "values": {"is_altermagnet": false, "largest_spin_moment_within_a_sphere_μB": 3.73}, "structure": {"cell": {"a": 9.651, "c": 3.676}, "sites": [["Yb", "1a", 0, 0, 0], ["Yb", "1d", "1/3", "2/3", 0.5], ["Mn", "3j", 0.0979, 0.3828, 0], ["Mn", "3j", 0.3921, 0.218, 0], ["Mn", "3k", 0.0516, 0.7657, 0.5], ["Mn", "3k", 0.5363, 0.1049, 0.5], ["P", "1e", "2/3", "1/3", 0], ["P", "3j", 0.0844, 0.6219, 0], ["P", "3k", 0.2481, 0.0448, 0.5]], "relaxed_in": "r²SCAN", "starting_structure": "a calculated one from the Materials Project"}, "ground_state": {"method": "r²SCAN", "program": "dft", "energy_above_hull_meV_per_atom": 0, "magnetic_order": "antiferromagnetic"}, "notes_on_the_results": {"notes": ["In the calculated order, spins are parallel out to 2.67 Å, and opposed in all of the Mn1–Mn2 pairs at 2.69 Å and in 1/3 of the Mn1–Mn3 pairs at 2.69 Å. An element's sites are numbered as they come in the structure. The real crystal's pattern can be another.", "It isn't an altermagnet, since a translation takes one spin's atoms to the other's, which makes the two spins' bands the same at every k-point. None of the orders that were searched is one.", "The remaining notes are on the crystal's structure and ground state.", "A non-collinear magnetic order, of which none was calculated, is likely to be lower.", "In its magnetic order, a distortion strains the crystal by up to 0.3% and shifts atoms by up to 0.03 Å, which is averaged out in the structure that is given.", "Spin–orbit coupling takes the ground state's density of states at the Fermi level from 0.54 to 0.67 per eV per atom."]}}